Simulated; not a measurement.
{"formula": "KBrF6", "space_group": "R-3m", "property": "large polarons", "method": {"name": "r²SCAN, by Fröhlich's model and Feynman's solution of it, from the band masses, the Born charges and the vibrations at Γ", "program": "dft", "known_error": "In our tests on six simple semiconductors and halides, the electrons' coupling lay within 20% of the value that follows from measurements in five (listed by Devreese, arXiv:cond-mat/0004497) and was half of it in CuCl (whose measured phonon we took from memory), and holes, edges of d or f bands and compounds of Pb, Bi or Po weren't tested."}, "notes": ["Spin–orbit coupling is left out. Where an edge is made of the levels of Br, other than s levels, it can change that carrier's mass severalfold, and the other values change with the mass.", "Masses are in electron masses, at the polar phonons' energy from each band edge, and α is the Fröhlich coupling. The model leaves out short-range forces, which can trap a carrier whatever its α.", "Here k is in the reciprocal vectors of the cell that is given.", "The remaining notes are on the crystal's structure and ground state.", "The gap of a halide in r²SCAN is typically 25 to 35% too narrow, by our tests."], "caution": "Some of these results are doubtful; see the notes after them.", "values": {"electron_frohlich_coupling": null, "electron_polaron_binding_meV": null, "electron_polaron_mass_m_e": null, "hole_frohlich_coupling": null, "hole_polaron_binding_meV": null, "hole_polaron_mass_m_e": null, "mean_longitudinal_polar_phonon_meV": null}, "structure": {"cell": {"a": 7.581, "c": 7.284}, "sites": [["K", "3a", 0, 0, 0], ["Br", "3b", 0, 0, 0.5], ["F", "18h", 0.1149, 0.8851, 0.6538]], "relaxed_in": "r²SCAN", "starting_structure": "a calculated one from the Materials Cloud three-dimensional crystals database, as copied in the data set Massive Atomic Diversity"}, "ground_state": {"method": "r²SCAN", "program": "dft", "energy_above_hull_meV_per_atom": 0, "magnetic_order": "none"}, "notes_on_the_results": {"notes": ["A vibration at Γ is imaginary, at 42i cm⁻¹, so the crystal would distort. That vibration's kinetic energy is 100% F.", "ε∞ is 2.39. What follows is for the undistorted crystal, and leaves out any vibration that stays imaginary with the long wave's own field. By the others, 1/ε∞ − 1/ε₀, as a mean over directions, is 0.293. The longitudinal polar modes that screen most lie between 15 and 75 meV. One mean stands for them only roughly. Of all this, only ε∞ counts as a value.", "Electrons, at the zone-boundary point k = (0.5, 0.5, 0): the conductivity mass is 3.5, and α uses ⟨√m⟩² = 5.4. Summed over the polar modes, α is 14.07, and with a mean phonon of 37 meV the length √(ħ/2mω) is 4.4 Å. The polaron is bound by 883 meV, and its mass is 13000. With the band's anisotropy, the coupling is taken to add to the polaron's mass as α = 21.48 would in a round band. By direction and band, the masses run from about 1.3 to 32 or more, so one mass stands for them only roughly. The polaron's binding and mass are unsure, since so strongly coupled a carrier may well trap itself and hop, which a large polaron's model doesn't describe. None of these numbers for the electrons counts as a value, since the crystal would distort, and since in r²SCAN another valley at a point near k = (0.49, 0, 0.5), or a flat stretch of the band, lies within 0.05 eV of their edge, and the model leaves that out.", "Holes, at a point near k = (0.02, 0, 0.85): the conductivity mass is 2.9, and α uses ⟨√m⟩² = 3.2. Summed over the polar modes, α is 10.73, and with a mean phonon of 37 meV the length √(ħ/2mω) is 5.7 Å. The polaron is bound by 559 meV, and its mass is 680. The polaron's binding and mass are unsure, since so strongly coupled a carrier may well trap itself and hop, which a large polaron's model doesn't describe. None of these numbers for the holes counts as a value, since the crystal would distort."]}, "run_times": {"this_property": ["r²SCAN DFPT Γ-point phonons, permittivity and Born charges with their ground state (8 atoms, 100 k-points, further k-points of its own for the field's response): 12 s on 16 vCPUs (AMD EPYC).", "r²SCAN single point with band energies, 4 runs (8 atoms, 100 k-points): from 6 s (bands at 6 k-points) to 19 s (bands at 196 k-points) on 4 vCPUs (Intel Xeon), summing to 43 s.", "Together these used 6.1 vCPU-minutes."]}}